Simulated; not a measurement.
{"formula": "Co2TeO3", "space_group": "C2/c", "property": "refractive index and optical absorption", "method": {"name": "r²SCAN+U by independent particles, moved to HSE06's gap, without excitons, local fields, phonons or spin–orbit coupling", "program": "dft", "known_error": "We have no test on magnets, and in our tests on 54 other crystals with direct gaps over 1.2 eV, it missed the refractive index measured below the gap by 3% on average."}, "notes": ["Those differ slightly, which adds to the error of any difference between the runs, and can by itself fail a check.", "In a magnet one shift for all transitions is crude, and those within an ion's own shell, which colour many such crystals, are missing. If p, d or f levels of Te form a band edge, spin–orbit coupling mixes them, which can brighten a weak or forbidden transition, though not one that parity forbids, and can shrink the spread between polarisations.", "The onsets share the error of HSE06's gap. In our tests on 44 magnetic insulators of 3d metals, HSE06 missed the measured gap, mostly an edge of absorption, by 0.7 eV on average, and was usually too wide.", "The remaining notes are on the crystal's structure and ground state.", "In our tests on oxides, the gap in r²SCAN with a U missed measured ones by 0.5 eV on average, and was about as often too wide as too narrow.", "r²SCAN+U can choose the wrong magnetic order, or give one to a crystal that really has none."], "structure": {"cell": {"a": 10.802, "b": 5.544, "c": 6.579, "beta": 121.24}, "sites": [["Co", "8f", 0.1817, 0.1299, 0.2776], ["Te", "4e", 0, 0.5805, 0.25], ["O", "4e", 0, 0.2216, 0.25], ["O", "8f", 0.2251, 0.4896, 0.3792]], "relaxed_in": "r²SCAN+U (U = 2.3 eV on Co)", "starting_structure": "a calculated one from the Alexandria database"}, "values": {"refractive_index_at_long_wavelengths": 2.76, "electronic_permittivity": 7.63, "refractive_index_at_589_nm": 2.43, "refractive_index_at_589_nm_by_polarisation": {"at 17° from c": 2.23, "along b": 2.55, "at 15° from a": 2.81}, "birefringence_at_long_wavelengths": 0.686, "birefringence_at_589_nm": 0.579, "abbe_number": null, "onset_of_direct_absorption_at_1_per_μm_eV": 1.33, "onset_above_band_gap_eV": 0.17, "onset_of_direct_absorption_at_10_per_μm_eV": 1.48, "direct_absorption_at_589_nm_per_μm": 14, "efficiency_of_an_ideal_solar_cell_0.5_μm_thick_by_direct_absorption_percent": 28.0}, "ground_state": {"method": "r²SCAN+U", "program": "dft", "energy_above_hull_meV_per_atom": 250, "magnetic_order": "antiferromagnetic"}, "notes_on_the_results": {"notes": ["Every transition is moved up by 0.48 eV, which makes the least direct gap 1.33 eV, as in HSE06. The band gap in HSE06 is 1.17 eV, and without phonons nothing is absorbed between the two.", "The transition across r²SCAN+U's least direct gap is forbidden or nearly so: its Kane energy 2|p|²/m is under 0.01 eV. The first transition at that point whose mean Kane energy is 1 eV or more lies 0.47 eV higher.", "Some polarisation reaches 1 per μm at 1.33 eV, and at 1.45 eV all of them do, a spread of 0.12 eV. The first polarisation lies at 8° from c and the last at 19° from a, 86° apart.", "Up to 8 eV, the mean ε₂, smoothed, has peaks of 5.9 at 1.7 eV, 5.0 at 4.4 eV and 5.5 at 5.7 eV.", "Light of 589 nm lies above the direct gap, so the index there is the real part of a complex one, which we haven't tested and which can change fast with the wavelength. The mean index doesn't rise from 656 nm to 486, where it is 2.67 and 2.51, so it has no Abbe number.", "Sunlight (AM1.5G) offers 41.5 mA/cm² above the band gap of 1.17 eV, of which a film 500 nm thick on a mirror, with no reflection at its front, absorbs 34.9 by direct transitions. With only the radiative loss of a perfect absorber with that gap, a film's efficiency would be 28.0%."]}, "run_times": {"this_property": ["HSE06 single point with band energies (24 atoms, 24 k-points, bands at 6 k-points, spin-polarised): 1.9 min on 16 vCPUs (AMD EPYC).", "PBEsol+U single point, 2 runs (24 atoms, 8 k-points, spin-polarised): 13 to 14 s each on 4 vCPUs (AMD EPYC).", "PBEsol+U search for the lowest filling of the orbitals (24 atoms, 8 k-points, spin-polarised, light settings): 66 s on 4 vCPUs (AMD EPYC).", "HSE06 single point with band energies (24 atoms, 24 k-points, bands at 6 k-points, spin-polarised): 10 min on 16 vCPUs (AMD EPYC).", "r²SCAN+U single point with independent-particle optics, 2 runs (24 atoms, 120 k-points, spin-polarised): 2.1 min (1 k-point for the optics, 71 empty bands) and 29 min (113 empty bands) on 16 vCPUs (AMD EPYC).", "Together these used 12 vCPU-hours."]}}